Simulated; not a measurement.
{"formula": "La5MgAg4", "space_group": "P4/mmm", "property": "Bader charges", "method": {"name": "r²SCAN, with Bader's analysis of the density", "program": "our DFT code", "known_error": "In our tests on over 100 crystals, our DFT code's and VASP's mean charges of an element differed by 0.01 e in the median, and by about 0.3 e at most, in perchlorates, where our DFT code's match a calculation with all the electrons."}, "notes": ["Sites are numbered by element in the order of the structure's list, and are given only where an element's atoms differ by 0.05 e or more.", "A Bader charge is not an oxidation state: in a salt it's usually smaller, and in an alloy it also counts how the atoms share the space.", "Our own script averages the atoms' charges, and gives any maximum of the density on a bond between two like atoms of a non-metal or metalloid to those atoms.", "Electrons between the atoms, as in an electride, count as an atom's unless the density has a maximum there."], "caution": "The crystal's structure or ground state is in some doubt; see the notes after the results.", "structure": {"cell": {"a": 3.856, "c": 19.162}, "sites": [["La", "1a", 0, 0, 0], ["La", "2g", 0, 0, 0.1963], ["La", "2g", 0, 0, 0.391], ["Mg", "1d", 0.5, 0.5, 0.5], ["Ag", "2h", 0.5, 0.5, 0.0974], ["Ag", "2h", 0.5, 0.5, 0.2963]], "relaxed_in": "r²SCAN", "starting_structure": "a calculated one from the Alexandria database"}, "values": {"mean_charges_e": {"La": 1.19, "Mg": -0.51, "Ag": -1.35}, "charges_of_unlike_sites_e": {"La1": 1.33, "La2": 1.32, "La3": 0.98}, "mean_basin_volumes_Å3": {"La": 26.5, "Mg": 28.1, "Ag": 31.1}}, "ground_state": {"method": "r²SCAN", "program": "our DFT code", "energy_above_hull_meV_per_atom": 15, "magnetic_order": "ferromagnetic", "kind_of_order_is_decided_in_this_method": false}, "notes_on_the_results": {"notes": ["The remaining notes are on the crystal's structure and ground state.", "The magnetic order is undecided, since the lowest states are too close to rank with confidence. DFT often gives a metal weak moments that the real one lacks, so this one's may not be real."]}, "run_times": {"this_property": ["Our DFT code, r²SCAN single point with Bader charges (10 atoms, 324 k-points, spin-polarised): 30 s on 16 vCPUs (AMD EPYC)."]}}